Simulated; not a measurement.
{"formula": "LiZrNiGa", "space_group": "F-43m", "property": "refractive index and optical absorption", "method": {"name": "r²SCAN by independent particles, moved to HSE06's gap, without excitons, local fields, phonons or spin–orbit coupling", "program": "dft", "known_error": "In our tests on 54 crystals with direct gaps over 1.2 eV, it missed the refractive index measured below the gap by 3% on average, while Abbe numbers were about a quarter too high, and absorption near the edge was often only half the measured."}, "notes": ["The onsets share the error of HSE06's gap. In our tests on eight compounds of Cr, Fe, Co or Ni without moments, HSE06's gap was always wider than the measured one, by 0.5 to 2.3 eV, about as much as it lay above plain r²SCAN's.", "The remaining notes are on the crystal's structure and ground state.", "In an intermetallic compound, boride, carbide or silicide of a transition metal, the gap in r²SCAN can be too wide as well as too narrow."], "caution": "Some of these results are doubtful; see the notes after them.", "structure": {"cell": {"a": 6.077}, "sites": [["Li", "4a", 0, 0, 0], ["Zr", "4c", 0.25, 0.25, 0.25], ["Ni", "4b", 0.5, 0.5, 0.5], ["Ga", "4d", 0.75, 0.75, 0.75]], "relaxed_in": "r²SCAN", "starting_structure": "a calculated one from the Alexandria database"}, "values": {"refractive_index_at_long_wavelengths": 4.46, "electronic_permittivity": 19.9, "refractive_index_at_589_nm": 4.4, "abbe_number": null, "onset_of_direct_absorption_at_1_per_μm_eV": 1.53, "onset_above_band_gap_eV": 0.39, "onset_of_direct_absorption_at_10_per_μm_eV": 1.68, "direct_absorption_at_589_nm_per_μm": 66, "efficiency_of_an_ideal_solar_cell_0.5_μm_thick_by_direct_absorption_percent": 21.4}, "ground_state": {"method": "r²SCAN", "program": "dft", "energy_above_hull_meV_per_atom": 0, "magnetic_order": "none"}, "notes_on_the_results": {"notes": ["Every transition is moved up by 0.20 eV, which makes the least direct gap 1.53 eV, as in HSE06. The band gap in HSE06 is 1.14 eV, and without phonons nothing is absorbed between the two.", "The transition across r²SCAN's least direct gap, at X, is weak: its Kane energy 2|p|²/m is 0.67 eV, as a mean over polarisations. That is summed over the 2 transitions within about 0.03 eV of the lowest. The first transition at that point whose mean Kane energy is 1 eV or more lies 1.46 eV higher.", "Up to 9 eV, the mean ε₂, smoothed by 0.1 eV, has peaks of 37 at 1.9 eV, 33 at 3.3 eV, 16 at 4.8 eV and 5.0 at 7.6 eV.", "Light of 589 nm lies above the direct gap, so the index there is the real part of a complex one, which we haven't tested and which can change fast with the wavelength. The index doesn't rise from 656 nm to 486, where it is 6.31 and 3.78, so it has no Abbe number.", "Sunlight (AM1.5G) offers 42.7 mA/cm² above the band gap of 1.14 eV, of which a film 500 nm thick on a mirror, with no reflection at its front, absorbs 27.7 by direct transitions. With only the radiative loss of a perfect absorber with that gap, a film's efficiency would be 21.4%. With so indirect a gap a real film also absorbs with a phonon's help, as silicon does, and could be far more efficient."]}, "run_times": {"this_property": ["HSE06 single point with band energies (4 atoms, 7×7×7 k-mesh, bands at 5 k-points): 20 s on 16 vCPUs (Intel Xeon).", "r²SCAN single point with independent-particle optics (4 atoms, 7×7×7 k-mesh, 46 bands, k·p interpolation between the k-points): 28 s on 4 vCPUs (Intel Xeon).", "r²SCAN single point with independent-particle optics (4 atoms, 7×7×7 k-mesh, 1 k-point for the optics, 16 empty bands): 9 s on 4 vCPUs (Intel Xeon).", "Together these used 7.8 vCPU-minutes."]}}